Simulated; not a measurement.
{"formula": "SrWO4", "space_group": "I4_1/a", "property": "the electronic and static permittivities, Born charges and optical vibrations at Γ", "method": {"name": "the dielectric response, starting from the crystal as relaxed in PBE0", "program": "our DFT code", "run_in": "PBE0", "as_run": ["Our DFT code calculated the response to a field and the vibrations at Γ by perturbation theory in PBE0, for the relaxed crystal. The force constants come from a coarser k-mesh than usual, and are corrected by the change that r²SCAN shows between the two."], "by_quantity": ["birefringence: PBE0, of the electrons alone, at long wavelengths; in size", "refractive index: PBE0, of the electrons alone, at long wavelengths"], "in_general": "Perturbation theory gives the electronic permittivity and, except in most magnets, the Born charges. Where it can't take the ground state's functional, another stands in. Harmonic vibrations give the ions' part. Against measurements, r²SCAN's electronic permittivity was typically 5% off (HSE06's 2%), at worst 31% high or 66% low, and the top frequency 3%. Across 120 crystals, r²SCAN's static permittivity was typically 4% off below 20, and 21% above. Our DFT code gives the electrons' response and force constants. A repeat uses VASP. Our own scripts take slopes where runs give only forces or Berry phases, impose symmetry and sum rules, find the modes, and apply Gonze and Lee's formulas."}, "notes": ["Our DFT code calculated the response to a field and the vibrations at Γ by perturbation theory in PBE0, for the relaxed crystal. The force constants come from a coarser k-mesh than usual, and are corrected by the change that r²SCAN shows between the two."], "structure": {"origin_choice": 2, "cell": {"a": 5.445, "c": 11.965}, "sites": [["Sr", "4a", 0, 0.25, 0.125], ["W", "4b", 0, 0.25, 0.625], ["O", "16f", 0.1383, 0.0154, 0.707]], "relaxed_in": "PBE0", "starting_structure": "a calculated one from the Materials Project"}, "values": {"electronic_permittivity": 3.19, "static_permittivity": 8.8, "refractive_index": 1.785, "birefringence": 0.006, "lowest_optical_vibration_at_Γ_in_cm⁻¹": 76, "highest_vibration_at_Γ_without_the_longitudinal_shift_in_cm⁻¹": 956, "highest_vibration_at_Γ_with_the_longitudinal_shift_in_cm⁻¹": 956}, "notes_on_the_results": {"notes": ["Electronic permittivity ε∞, with the ions held: 3.18 in the plane of a and b and 3.20 along c, with a mean of 3.19. Well below the gap and above the vibrations, the mean gives a refractive index of 1.785, and the birefringence is 0.006, with the higher index for a field along c.", "Born charges in e, as means over directions: Sr +2.81, W +4.37, O −1.79 (principal values −3.21, −1.15 and −1.03).", "Static permittivity, with the ions free and the cell held: 9.33 in the plane of a and b and 7.87 along c, with a mean of 8.84. Of the 5.65 that the ions add to the mean, 2.72 comes from the vibration at 135 cm⁻¹ (kinetic energy 49% Sr and 43% O), 0.70 from that at 134 cm⁻¹ (72% Sr and 25% W) and 0.55 from that at 257 cm⁻¹ (90% O). The polar vibrations' mean frequency, weighted by what each adds and taken over inverse squares, is 160 cm⁻¹.", "Optical vibrations at Γ, without the longitudinal shift, run from 76 to 956 cm⁻¹, and number 33. The lowest one's kinetic energy is 79% W and 15% O, and the highest one's 100% O. With the field that a long polar wave brings, the polar vibrations reach 922 cm⁻¹ at most, so the highest frequency is still the 956 of one that isn't polar."]}, "run_times": {"this_calculation": ["Our DFT code, PBE0 DFPT Γ-point phonons with their ground state (12 atoms, 32 k-points): 6.5 min on 16 vCPUs (AMD EPYC).", "Our DFT code, r²SCAN DFPT Γ-point phonons with their ground state, 2 runs (12 atoms): 10 s (32 k-points) and 33 s (75 k-points) on 16 vCPUs.", "Our DFT code, PBE0 single point (12 atoms, 16 k-points): 10 s on 16 vCPUs (Intel Xeon).", "Our DFT code, PBE0 DFPT permittivity and Born charges with their ground state (12 atoms, 16 k-points): 91 s on 16 vCPUs (Intel Xeon).", "Together these used 2.4 vCPU-hours."]}}